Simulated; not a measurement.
{"formula": "BeAl2S4", "space_group": "I-42m", "property": "band gap", "method": {"name": "HSE06, without phonons or spin–orbit coupling, but for the values that name the coupling", "program": "dft", "known_error": "In our tests on 150 semiconductors to which it gave 1 to 4 eV, HSE06 missed the measured gap by 0.3 eV on average, and was up to about 1 eV too narrow in ionic ones."}, "caution": "The crystal's structure or ground state is in some doubt; see the notes after the results.", "values": {"band_gap_eV": 4.0, "gap_type": "direct", "valence_top_at": "Γ", "conduction_bottom_at": "Γ", "least_direct_gap_eV": 4.0, "band_gap_with_spin_orbit_eV": 3.98}, "structure": {"cell": {"a": 5.167, "c": 10.083}, "sites": [["Be", "2a", 0, 0, 0], ["Al", "4d", 0, 0.5, 0.25], ["S", "8i", 0.2407, 0.2407, 0.1173]], "relaxed_in": "r²SCAN", "starting_structure": "a calculated one, made by putting other elements into a structure from the Materials Project or the Crystallography Open Database and relaxing it with the learned potential PET-OMat"}, "ground_state": {"method": "r²SCAN", "program": "dft", "energy_above_hull_meV_per_atom": 0, "band_gap_eV": 3.44, "magnetic_order": "none"}, "notes_on_the_results": {"notes": ["The gap with spin–orbit coupling is HSE06's, less the 0.02 eV that the coupling takes from the gap in r²SCAN on this structure.", "The remaining notes are on the crystal's structure and ground state.", "Only estimates put some other structures of this formula higher, so one may still be lower. They rest partly on a stored DFT result in the DFT code's r²SCAN+rVV10, shifted by a fit to the scale of the DFT code's r²SCAN, and partly on a structure that a learned potential relaxed, and DFT didn't."]}, "run_times": {"this_property": ["HSE06 single point with band energies (7 atoms, 75 k-points, bands at 4 k-points): 11 s on 16 vCPUs (Intel Xeon).", "r²SCAN+SOC single point with band energies (7 atoms, 75 k-points, with a search for the band edges over many further k-points): 5 s on 16 vCPUs (AMD EPYC).", "Together these used 4.3 vCPU-minutes.", "Of these, the runs added for a study of the band edges with spin–orbit coupling (methods run: r²SCAN+SOC) used 80 vCPU-seconds.", "A calculation may also rest on runs that weren't added for it."]}}